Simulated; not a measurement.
{"formula": "K3MgV2F9", "space_group": "P-3m1", "property": "effective masses", "method": {"name": "r²SCAN+U without spin–orbit coupling or phonons, as the bare bands' conductivity masses, averaged over each edge's carriers at 300 K", "program": "The DFT code and BoltzTraP2 26.3.1"}, "notes": ["A carrier's mass is the harmonic mean over directions.", "The distance to the next band is the least at one k-point, among the states within 0.1 eV of the edge.", "The moments are held in their order, which a real crystal may have lost at 300 K. Another order, even of nearly the same energy, can halve or double a heavy mass.", "Values are capped at 50 mₑ. A heavier mass is only rough, and the interpolation's noise can make it far too light.", "These masses can depend strongly on the U, and with the same U two codes differed by a quarter in one of our tests. Real carriers in such a crystal may hop as small polarons, which are left out.", "The remaining notes are on the crystal's structure and ground state.", "In our tests on five chlorides and bromides, the gap in r²SCAN with a U was up to 1.5 eV too narrow. We have tested no fluoride, whose gap may be several eV too narrow.", "r²SCAN+U can choose the wrong magnetic order, or give one to a crystal that really has none."], "caution": "Some of these results are doubtful; see the notes after them.", "structure": {"cell": {"a": 5.769, "c": 7.077}, "sites": [["K", "1a", 0, 0, 0], ["K", "2d", "1/3", "2/3", 0.332], ["Mg", "1b", 0, 0, 0.5], ["V", "2d", "1/3", "2/3", 0.8269], ["F", "3e", 0.5, 0, 0], ["F", "6i", 0.1622, 0.8378, 0.6607]], "relaxed_in": "r²SCAN+U (U = 1 eV on V)", "starting_structure": "a calculated one from the Alexandria database"}, "values": {"electron_mass_mₑ": 0.54, "electron_density_of_states_mass_mₑ": 0.53, "effective_density_of_conduction_states_at_300_K_per_cm3": 9.8e+18, "conduction_bottom_at": "Γ", "distance_to_the_next_conduction_band_of_its_spin_eV": 1.0, "hole_mass_mₑ": 38, "hole_masses_by_direction_mₑ": {"in the ab plane": 26, "along c": "over 50"}, "hole_density_of_states_mass_mₑ": "over 50", "valence_top_at": "L", "distance_to_the_next_valence_band_of_its_spin_eV": 0.0}, "ground_state": {"method": "r²SCAN+U", "program": "dft", "energy_above_hull_meV_per_atom": 0, "magnetic_order": "antiferromagnetic"}, "notes_on_the_results": {"notes": ["Holes, whose edge lies at L: 25.6 mₑ in the ab plane and 800 along c, with a harmonic mean of 37.8. Their density-of-states mass, with all bands and valleys, is 54 mₑ. Two bands of one spin meet at the edge, to within 5 meV."], "on_the_method": {"known_error": "We have no test on magnets or on bands as narrow as its holes', whose masses depend strongly on the functional and the U, and whose real carriers often hop as small polarons."}}, "run_times": {"this_property": ["r²SCAN+U single point with band energies, 5 runs (15 atoms, 243 k-points, spin-polarised): from 21 s (bands at 38 k-points) to 1.8 min (bands at 320 k-points) on 16 vCPUs, summing to 3.8 min.", "BoltzTraP2, band interpolation and Boltzmann transport (15 atoms, 8 bands, 181 irreducible k-points): 4 s on 4 vCPUs (AMD EPYC).", "Together these used 62 vCPU-minutes."]}}